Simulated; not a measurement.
{"formula": "Cu2HgSnS4", "space_group": "I-42m", "property": "dilute substitutional solute", "of": {"solute": "Co"}, "method": {"name": "r²SCAN supercell, relaxed in a fixed cell and corrected for its strain", "program": "dft", "known_error": "In pure non-magnetic metals, plain r²SCAN missed 22 measured heats of solution by 0.13 eV on average and up to 0.5, 32 changes of volume by 0.6 Å³ and up to 3.8, with transition metals' the worst, and 18 bindings with a vacancy by 0.07 eV and up to 0.2, and all three heats at saturation were 0.3 to 0.7 eV too high; no compound was checked."}, "notes": ["One atom of Co took the place of one of Hg or Cu or Sn or S in a supercell of 48 atoms that repeats every 10.4 Å, and the atoms were relaxed in the fixed cell. Each of four unlike sites was calculated.", "The values leave out spin–orbit coupling.", "The remaining notes are on the crystal's structure and ground state.", "r²SCAN puts Cu's and Ag's filled d levels too high, so such a compound's gap is typically 0.6 to 1.1 eV too narrow, and can close."], "caution": "Some of these results are doubtful; see the notes after them.", "structure": {"cell": {"a": 5.587, "c": 10.934}, "sites": [["Cu", "4d", 0, 0.5, 0.25], ["Hg", "2a", 0, 0, 0], ["Sn", "2b", 0, 0, 0.5], ["S", "8i", 0.2399, 0.2399, 0.3588]], "relaxed_in": "r²SCAN", "starting_structure": "a calculated one from the Materials Project"}, "values": {"replaces": "Hg", "heat_of_solution_from_its_element_eV": -0.49, "chemical_potential_of_the_replaced_atom_for_that_heat_from_its_element_eV": 0.0, "heat_of_solution_at_saturation_eV": 0.18, "change_of_volume_Å3_per_solute_atom": -15.6, "solute_moment_μB": 2.3}, "ground_state": {"method": "r²SCAN", "program": "dft", "energy_above_hull_meV_per_atom": 6, "magnetic_order": "none"}, "notes_on_the_results": {"notes": ["Its heat of solution on Hg is −0.49 eV, counted from ferromagnetic fcc Co (space group Fm-3m, lower in r²SCAN than its usual form), so dissolving it gives off heat. That is for the growth of the host that favours the solute most, with a chemical potential, counted from the element at 0 K, of 0.00 eV for Hg, in equilibrium with elemental Hg. The heat would be 0.09 eV on Cu, 0.11 eV on Sn and 2.64 eV on S, in the growth that favours each. At saturation the heat on Hg is 0.18 eV, with chemical potentials, counted from the elements at 0 K, of −0.67 eV for Co and 0.00 eV for Hg, in equilibrium with elemental Hg, solid HgS from the Materials Project, solid SnS₂ from the Materials Project, solid Cu₃SnS₄ from Alexandria and solid CuCo₂S₄ from the Materials Project. That heat depends on how stable solid Cu₃SnS₄ really is, for which only a predicted structure was used. The higher the heat at saturation, the less dissolves. r²SCAN puts the magnetic metal Co too low in energy beside many of its compounds, so a heat that is counted from it may be some tenths of an eV too high, above all where the solute loses its moment.", "With the Co on Hg, relaxing moves the nearest atoms: 4 S by 0.24 Å inwards. The Co stays on the site, and as nearest neighbours has 4 S at 2.33 Å. By the cell's stress and the host's bulk modulus, each atom of Co would shrink the crystal by 15.6 Å³, or 73% of a mean atom's volume. For the fixed cell's strain, 0.04 eV has been taken off its energy there. For a large misfit, larger cells changed the heats by up to 0.2 eV in our three tests, and may change them by more. The Co has a moment of 2.31 μB. A real solute's may fluctuate or be screened, which this calculation can't show, and its size and heat depend on it. The cell has a net moment of 2.99 μB, along the solute's.", "On Cu the Co would change the volume by +0.6 Å³, has a moment of 1.86 μB, and has 4 S at 2.27 to 2.31 Å. On Sn it would change the volume by −15.7 Å³, has a moment of 2.15 μB, and has 4 S at 2.27 Å. On S it would change the volume by −3.6 Å³, ends 0.80 Å off the site, has a moment of 1.84 μB, and has 1 S at 2.20 Å, 2 Cu at 2.52 to 2.58 Å, 1 Hg at 2.56 Å and 1 Sn at 2.57 Å.", "No site between the atoms was calculated. Each cell was relaxed again after the Co had been pushed 0.3 Å off its place, so that no symmetry could hold it. That gained no more than 0.02 eV. A lower form may still have been missed. Zero-point motion and the entropy of vibrations are left out.", "Only the neutral solute was calculated. The host's bands only touch or overlap slightly, so the real crystal may have a gap, and a charged solute may then cost less."]}, "run_times": {"this_property": ["Choice of a supercell: 4 s on 16 vCPUs (AMD EPYC).", "r²SCAN single point (8 atoms, 1,050 k-points): 28 s on 16 vCPUs (AMD EPYC).", "r²SCAN single point, 10 runs: from 32 s (8 atoms, 1,050 k-points) to 15 min (48 atoms, 175 k-points, spin-polarised) on 16 vCPUs (AMD EPYC), summing to 54 min.", "r²SCAN relaxation in a fixed cell, 16 runs (48 atoms, 3×3×3 k-mesh): from 67 s (5 steps) to 5.8 min (spin-polarised, 8 steps) on 16 vCPUs (AMD EPYC), summing to 48 min.", "Together these used 27 vCPU-hours.", "Its runs, timed or not, include those on the perfect crystal, but not any shared ones behind its elements' energies and its competing phases."]}}